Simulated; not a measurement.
{"film": "amorphous In–Zn oxide (In:Zn = 5:1)", "defect": "one added H", "method": "Plane-wave PAW DFT in VASP 6.6.1, with the potentials In_d, Ga_d_GW, Zn, O and H, at 450 eV, in a periodic amorphous cell of about 72 metal atoms, made self-consistent at the one k-point (¼, ¼, ¼). Each run begins with a rough one in PBEsol, which in a charged cell gives a BRMIX warning, as it starts from neutral atoms. Every run is a single point at a structure that r²SCAN relaxed in our DFT code, in a cell that a learned potential had quenched. A defect's structure is a minimum from a search about one site. It needn't be the lowest there, nor its charge the stable one. The cell has one defect for about 100 O, and a uniform background cancels any charge. Its O are matched to the perfect film's by the least movement, which also names any vacant site, and a distance from the defect is from the nearest of that site and its H. r²SCAN and LAK are meta-GGAs, and HSE06 is a screened hybrid. A shift is a core electron's binding energy, as XPS sees it, less its element's mean in the perfect cell. An initial-state shift has no hole, and is that of the depth of r²SCAN's 1s level, for the metals too. A shift with the hole comes from the cost in total energy of taking an electron from one atom's O 1s, In 3d, Ga 2p or Zn 2p shell and out of the cell, while the valence electrons relax, without spin, and the atoms and the other core electrons are held. That cost less the 1s level's depth is set against its mean over eight O, or two atoms of that metal, drawn at random from the perfect cell, and the difference is added to the initial-state shift. A defect's cell is aligned with the perfect one on the levels of the half of the atoms that lie furthest from the defect. The atoms described are any hydroxyl's O, the nearest metal to any H on metal and, where electrons are trapped, the nearby metal or pair of metals whose spheres gain most s electrons in r²SCAN. Beside an H, those must also match the metals that hold the electrons in our DFT code. If that leaves no O or no metal, the most changed one is added, which is that within 4 Å whose 1s level the defect moves most, up or down. In, Ga and Zn count as bonded to O within 2.65, 2.35 and 2.5 Å, and to H within 2.45, 2.2 and 2.25, and H to O within 1.3.", "film's_making": "The film is modelled by 7 cubic, periodic and stoichiometric cells of 174 atoms, with no surface and no hydrogen of their own. A learned potential cooled each from a melt, at 30 K/ps from 1,900 to 700 K, at no pressure. Most compositions were cooled more slowly, but those like this one then tend to crystallise. 1 more of this film's cells was dropped for beginning to crystallise. r²SCAN relaxed the cells to zero pressure, though a cube keeps a shear stress of about 1 GPa, and aged them: it put a vacancy (neutral, and +2) or a proton at each O, or a hydride beside each metal atom, relaxed, undid that and relaxed again, and kept any form that was over 0.04 eV lower with no O–O or metal–metal bond. A wider search can still find lower ones. A sputtered or ALD film isn't made so, and its structure may differ.", "known_errors": "An initial-state shift can have the wrong sign beside a defect: in our first 450 or so defects, r²SCAN's hole added 0.4 to 1.0 eV at a hydroxyl, and took 0.3 to 1.0 eV from a metal with trapped electrons, 0.2 ± 0.1 from a hydride's metal and 0.1 ± 0.2 from an O beside a vacancy. Beside a charged defect that was alone, with no free carriers, the shifts would be roughly 0.2 eV higher for each positive charge and lower for each negative one, which can be 100% of them, and that isn't added. The few drawn atoms leave the zero of the shifts with a hole unsure by about 0.04 eV, or 8% of a shift of 0.5 eV. In five defects' cells, a cutoff of 600 eV or four k-points moved r²SCAN's shifts by at most 0.01 eV, or 2% of their mean size. Between gases, such shifts were within about 5% of those of PySCF with all electrons, though each metal had only two or three gases. No larger cell was tried, and no second code has repeated a film.", "lab_check": "Against hydroxyls' measured O 1s shifts in eight crystalline hydroxides and oxyhydroxides, r²SCAN's were 14% (0.16 eV) off on average, mostly too small, which passes our bar of 25%. LAK's and HSE06's were 12% off. In amorphous InGaZnO₄, ZnGa₂O₄ and ZnAl₂O₄, seven separations of O 1s from a metal's line, less the same in that metal's own oxide, were 92% (0.23 eV) off in r²SCAN, which misses that bar, though the sources themselves scatter by 0.1 to 0.3 eV. The shifts of metal–metal bonds in GaSe and InSe had the right sign and were 33% too small, but are too few for a test. No shift at a vacancy or a hydride was checked.", "series": "XPS shifts: added H atoms in amorphous In–Zn oxide (In:Zn = 5:1)", "cell": {"name": "cell 6, site 158", "atoms_with_no_defect": "In60 Zn12 O102", "side_Å": 13.24, "film's_density_g/cm³": 6.63}, "charge": "−1", "hydrogen_is": "a hydroxyl", "atoms_within_4_Å_of_the_defect_or_described_below,_by_their_numbers_in_this_cell,_xyz_in_Å": "H 174: 0.00 0.00 0.00; O 158: -0.26 -0.95 -0.37; O 131: 0.40 1.25 0.37; Zn 62: -1.67 -1.45 0.93; In 54: 1.60 -1.98 -0.25; In 55: 1.70 1.43 -1.44; In 25: -1.66 1.93 0.75; O 150: 2.00 -0.66 -1.92; O 83: -2.82 0.10 0.55; In 22: -0.07 -0.96 -2.71; In 30: 1.97 1.21 1.79; O 149: 2.52 -0.86 1.42; O 161: 0.05 1.15 -3.11; O 142: -2.26 2.18 -1.22; O 156: -2.12 -1.23 -2.38; O 129: -1.18 1.75 2.81; In 15: -0.95 -0.33 3.39; O 126: 0.27 -3.00 -1.90; In 33: -3.28 0.38 -1.54; O 92: 0.92 3.37 -1.38; O 130: 0.99 -3.50 0.95; O 172: 3.04 2.24 0.03; Zn 61: 0.02 -2.82 2.59; O 148: -2.59 -2.95 0.13; O 75: 1.24 0.28 3.73", "about_this_form": ["Its H is bonded as at charge +1, and metals nearby trap the two further electrons. Except in Ga-rich films with no In, such forms nearly always lie over their site's form at +1 in HSE06, even with the Fermi level at the conduction edge.", "The film doesn't go back once this defect is undone, so its changes include a lasting rearrangement."], "atoms": [{"line": "O 1s of atom 158", "is": "a hydroxyl's O", "neighbours_(and_how_many_O_each_metal_has)": "Zn at 1.97 Å (3 O), In at 2.13 Å (6 O), In at 2.36 Å (6 O); H at 1.048 Å", "from_the_defect_Å": 1.05, "in_the_perfect_film": "Zn at 1.87 Å (4 O), Zn at 1.91 Å (4 O), In at 2.03 Å (6 O)", "moved_from_there_Å": 2.47, "initial-state_shift_in_r²SCAN_eV": -0.11, "of_which_the_change_from_the_perfect_film_eV": 0.19, "shift_with_the_hole_eV": {"r²SCAN": 0.42, "LAK": 0.47, "HSE06": 0.39}}, {"line": "In 3d of atom 15", "is": "a metal with a share of the trapped electrons", "neighbours": "O at 2.17, 2.25, 2.30, 2.32 and 2.45 Å; nearest metal Zn at 2.79 Å", "from_the_defect_Å": 3.53, "in_the_perfect_film": "O at 2.03, 2.12, 2.16, 2.23, 2.24 and 2.35 Å; nearest metal In at 3.07 Å", "moved_from_there_Å": 0.22, "s_electrons_gained_in_r²SCAN": 0.11, "initial-state_shift_in_r²SCAN_eV": 0.42, "of_which_the_change_from_the_perfect_film_eV": 0.68, "shift_with_the_hole_eV": {"r²SCAN": -0.18, "LAK": -0.18, "HSE06": -0.22}}], "other_atoms_within_4_Å": {"columns": "the atom (and its neighbours), its distance from the defect in Å, its initial-state shift in r²SCAN, and the change in that from the perfect film, in eV", "rows": ["O 131 (In3, was In4) 1.37 -0.37 -0.19", "Zn 62 (3 O, was 4 O) 2.40 0.72 0.69", "In 54 (6 O) 2.56 -0.29 -0.47", "In 55 (6 O) 2.65 -0.33 0.04", "In 25 (6 O) 2.65 -0.42 -0.21", "O 150 (In4) 2.86 0.30 0.07", "O 83 (In3Zn) 2.87 0.14 0.02", "In 22 (6 O, was 5 O) 2.88 0.03 -0.27", "In 30 (6 O, was 7 O) 2.93 -0.10 -0.35", "O 149 (In4) 3.02 0.11 0.14", "O 161 (In3Zn) 3.31 0.03 -0.13", "O 142 (In3) 3.37 -0.27 0.16", "O 156 (In4, was In3) 3.42 0.17 -0.04", "O 129 (In4) 3.52 -0.21 -0.06", "O 126 (In4) 3.56 -0.14 -0.23", "In 33 (5 O) 3.64 0.17 0.22", "O 92 (In3Zn, was In4) 3.76 -0.82 -0.51", "O 130 (In2Zn2) 3.76 -0.11 0.15", "O 172 (In4) 3.78 -0.11 0.06", "Zn 61 (3 O, was 4 O) 3.83 0.76 1.19", "O 148 (In3Zn) 3.93 0.24 -0.06", "O 75 (In4) 3.94 0.48 0.16"]}, "initial-state_shifts_in_r²SCAN_of_the_cell's_101_O_other_than_a_hydroxyl's": {"mean_change_from_the_perfect_film_of_the_14_within_4_Å_eV": -0.03, "greatest_eV": {"here": 0.62, "at_the_same_sites_in_the_perfect_film": 0.65}, "number_over_+0.8_eV": {"here": 0, "at_the_same_sites_in_the_perfect_film": 0}}, "rough_addition_to_the_shifts_beside_the_defect_if_it_were_alone,_with_no_background_or_free_carriers,_as_a_point_charge_in_the_film's_calculated_static_permittivity_eV": -0.17, "mean_seconds_for_one_hole_on_16_vCPUs,_with_the_last_two_starting_from_r²SCAN's_orbitals": {"the start in PBEsol": 253, "r²SCAN": 377, "LAK": 619, "HSE06": 2807}, "run_times": ["r²SCAN ground state, with core levels and field gradients, in VASP, 2 runs (174 to 175 atoms): 662 to 717 s each on 16 vCPUs (AMD EPYC, Intel Xeon).", "single points with a core hole in r²SCAN, then LAK, then HSE06, in VASP, 2 runs (175 atoms): 3,462 to 4,654 s each on 16 vCPUs (AMD EPYC).", "LAK ground state, with core levels and field gradients, in VASP (175 atoms): 557 s on 16 vCPUs (Intel Xeon).", "HSE06 ground state, with core levels and field gradients, in VASP (175 atoms): 2,646 s on 16 vCPUs (AMD EPYC)."]}